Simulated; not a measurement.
{"formula": "SrB4O7", "space_group": "Pmn2_1", "property": "relaxed structure and ground state", "method": {"name": "r²SCAN", "program": "ABINIT 10.8.3", "in_general": "The crystal is relaxed with density functional theory in ABINIT, a plane-wave PAW code, using r²SCAN, a meta-GGA functional, with spin. DFT starts from a learned potential's guess (PET-MAD or PET-OMat) where that lies near the starting structure, and from the starting structure too where the guess goes far. A few collinear magnetic orders are tried wherever a moment survives, and the relaxation keeps the starting symmetry unless such an order lowers it. All this is at 0 K, for perfectly ordered crystals, without zero-point energy, spin–orbit coupling, a Hubbard U or long-range dispersion forces. ABINIT's PAW files are the JTH set, which was made with PBE.", "caveats": ["With this program's PAW files, the formation energies of some oxides, nitrides and fluorides lay 0.04 to 0.07 eV per atom from another program's in tests."]}, "structure": {"cell": {"a": 10.722, "b": 4.43, "c": 4.239}, "sites": [["Sr", "2a", 0, 0.2112, 0], ["B", "4b", 0.1216, 0.674, 0.471], ["B", "4b", 0.249, 0.8216, 0.9956], ["O", "2a", 0, 0.7723, 0.5766], ["O", "4b", 0.1355, 0.7264, 0.1347], ["O", "4b", 0.1413, 0.357, 0.5424], ["O", "4b", 0.2223, 0.868, 0.6385]], "relaxed_in": "r²SCAN", "starting_structure": "a measured one from the Crystallography Open Database", "before_relaxation": {"space_group": "Pmn2_1", "cell": {"a": 10.724, "b": 4.447, "c": 4.239}, "sites": [["Sr", "2a", 0, 0.212, 0], ["B", "4b", 0.122, 0.674, 0.469], ["B", "4b", 0.249, 0.821, 0.995], ["O", "2a", 0, 0.774, 0.576], ["O", "4b", 0.135, 0.726, 0.132], ["O", "4b", 0.141, 0.357, 0.541], ["O", "4b", 0.223, 0.868, 0.636]]}}, "values": {"volume_Å3_per_atom": 8.39, "density_g_per_cm3": 4.01, "formation_energy_eV_per_atom": -2.817, "band_gap_eV": 8.01, "least_direct_gap_eV": 8.38, "magnetic_order": "none"}, "measured": ["Measured at an unlisted temperature: a = 10.724 Å, b = 4.447 Å and c = 4.239 Å (Gaodeng Xuexiao Huaxue Xuebao 22, 154, 2001; COD 1532016). The relaxed volume is 0.4% smaller. In the measured cell, the relaxed fractional coordinates put every atom within 0.01 Å of its measured place."], "notes_on_the_results": {"notes": ["Relaxed SrB₄O₇: space group Pmn2_1, 24 atoms in the primitive cell, 8.39 Å³ per atom, 4.01 g/cm³", "Neighbours: Sr has 15 O at 2.54 to 3.22 Å [1 more O at 3.49 Å]. B1 and B2 have 4 O at 1.42 to 1.55 Å. O1 has 2 B at 1.45 Å (129° apart) and 3 Sr (1 at 2.65, 1 at 3.07 and 1 at 3.12 Å). O2 and O3 have 2 B at 1.42 to 1.45 Å (123 to 129° apart) and 2 Sr at 2.54 to 2.83 Å. O4 has 3 B (1 at 1.53 and 2 at 1.55 Å) and 1 Sr at 3.06 Å. The shortest Sr–B distance is 3.15 Å.", "Formation energy: −2.817 eV per atom, from fcc Sr (space group Fm-3m, ferromagnetic in r²SCAN, unlike the real metal; the moments lower it by about 8 meV per atom), α-rhombohedral B (space group R-3m) and O₂ molecules.", "Magnetism: no moments survive from a start with parallel spins.", "Band gap (r²SCAN): 8.01 eV, indirect, from a point near k = (0.06, 0.5, 0.42) to Γ. The least direct gap is 8.38 eV, at Γ. Here k is in the reciprocal axes of the conventional cell."]}, "run_times": {"this_calculation": ["ABINIT, r²SCAN single point, 2 runs (24 atoms): 5.8 min (100 k-points) and 6.2 min (24 k-points, spin-polarised, light settings) on 16 vCPUs (AMD EPYC).", "The learned potential PET-OMat, finite-difference Hessian to precondition DFT's relaxation (24 atoms): 12 s on 4 vCPUs (AMD EPYC).", "ABINIT, r²SCAN relaxation (24 atoms, 24 k-points, 3 steps): 6.2 min on 16 vCPUs (AMD EPYC).", "ABINIT, r²SCAN single point with band energies (24 atoms, 60 k-points, bands at 125 k-points): 5.2 min on 16 vCPUs (Intel Xeon).", "Together these used 6.3 vCPU-hours."]}}